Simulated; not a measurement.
{"formula": "MnAlSi", "space_group": "I4mm", "property": "point defect", "of": {"defect": "N on Si's site"}, "method": {"name": "r²SCAN supercell at one k-point, searched from several starting structures in PBEsol, relaxed in VASP, given its energies by single points in our DFT code, corrected for its size, and set against HSE06's band edges", "program": "VASP 6.6.1 for the supercells' structures, with our DFT code for their energies, our DFT code for the band edges and the permittivity, and pydefect 0.10.1 for the correction", "known_error": "Twenty donors' levels were 0.15 eV from measured ones on average, but the seven deeper than 0.1 eV were 0.4 off and the worst 1.4; formation energies were 0.5 eV off for Schottky and Frenkel pairs, nearly all in halides, and a like calculation of neutral oxygen vacancies was 0.8 eV off. All those tests but the oxygen vacancies' had VASP's energies for the supercells, and not our DFT code's. The cells weren't relaxed again in our DFT code, which would usually change the energies only slightly. A capture's relaxation and emission peak are more sensitive to that."}, "notes": ["Charges from +1 to −3 were calculated, in a supercell of 60 atoms whose images lie 9.5 Å apart. There, at one mean-value k-point, away from Γ, VASP relaxed 22 defect structures with PBEsol, and then, with r²SCAN, the best at each charge that the defect held. A relaxation stops, often at its first step in the second functional, once it is predicted to gain under 4 meV more in the first or 8 meV in the second, and that gain is counted. One that runs out of steps may have up to 50 meV left. The size correction (after Kumagai and Oba) uses a static permittivity of 37 to 43 by axis.", "N₂ is taken as no richer than at 1000 K and 1 bar, and all else is at 0 K.", "The remaining notes are on the crystal's structure and ground state.", "In an intermetallic compound, boride, carbide or silicide of a transition metal, the gap in r²SCAN can be too wide as well as too narrow."], "caution": "Some of these results are doubtful; see the notes after them.", "structure": {"cell": {"a": 2.998, "c": 7.925}, "sites": [["Mn", "2a", 0, 0, 0], ["Al", "2a", 0, 0, 0.3272], ["Si", "2a", 0, 0, 0.6419]], "relaxed_in": "r²SCAN", "starting_structure": "a calculated one from the Alexandria database"}, "values": {"host_band_gap_eV": 2.04, "stable_charges": [1, -1, -2, -3], "further_charges_may_be_stable": true, "transition_levels": [{"charges": "+1/-1", "above_valence_band_eV": 0.92, "below_conduction_band_eV": 1.13}, {"charges": "-1/-2", "above_valence_band_eV": 1.11, "below_conduction_band_eV": 0.93}, {"charges": "-2/-3", "above_valence_band_eV": 1.25, "below_conduction_band_eV": 0.79}], "formation_energy_with_fermi_level_at_valence_band_top_eV": {"+1": 4.88, "0": 5.88, "-1": 6.71, "-2": 7.82, "-3": 9.07}, "formation_energy_with_fermi_level_in_mid_gap_eV": 5.69, "growth_for_these_energies": {"favours_the_defect": "most", "chemical_potentials_from_elements_at_0_K_eV": {"N": -3.09, "Si": -0.22}, "in_equilibrium_with": ["solid MnAl from the Materials Project", "solid AlN from the Materials Project", "solid Mn₅Si₃ from the Materials Project"]}, "unpaired_electrons": {"+1": 0, "-1": 0, "-2": 1, "-3": 2}, "capture_of_a_carrier": {"charge_before": 1, "captures": "electron", "zero_phonon_line_eV": 1.05, "relaxation_energy_eV": 0.09, "mean_phonon_energy_meV": null, "huang_rhys_factor": null, "classical_barrier_to_nonradiative_capture_eV": null, "emission_peak_if_radiative_eV": 0.95, "emission_width_at_300_K_eV": 0.16}}, "ground_state": {"method": "r²SCAN", "program": "our DFT code", "energy_above_hull_meV_per_atom": 30, "magnetic_order": "none"}, "notes_on_the_results": {"notes": ["Aligned by the mean electrostatic potential, HSE06's valence-band top lies 0.72 eV below r²SCAN's, and its conduction-band bottom 0.46 eV above r²SCAN's, whose gap is 0.87 eV with the supercell's settings. Unless it is said below, a deep level stays put while those edges move, so its depth changes by that edge's shift.", "The formation energies and levels are from single points in our DFT code with r²SCAN, at the same k-point, on the structures that VASP relaxed: the perfect cell's and the defect's at charges of +1, 0, −1, −2 and −3. The elements' energies are our DFT code's too, as the chemical potentials are. The structures, the spins, the orbitals that decide which states count and the relaxation that follows a capture are VASP's. So are r²SCAN's own gap and band edges above.", "The level (+1/−1) takes more than one electron at once, but there the charge 0 lies 0.08 eV higher, so near that a negative U isn't shown.", "At a charge of +1, it has 1 Al at 1.97 Å and 4 Mn at 2.03 to 2.09 Å, where Si had 5 Mn at 2.40 to 2.84 Å and 5 Al at 2.49 to 2.58 Å (of which 1 Mn is now 3.65 Å away and 4 Al are now 2.86 to 2.90 Å away), and lies 0.7 Å off the site. At a charge of −1, it has 1 Si at 1.82 Å, 2 Mn at 1.91 Å and 2 Al at 1.96 Å, where Si had 5 Mn at 2.40 to 2.84 Å and 5 Al at 2.49 to 2.58 Å (of which 3 Mn are now 3.23 to 3.59 Å away and 3 Al are now 2.91 to 3.44 Å away), and lies 1.4 Å off the site. At a charge of −2, with one unpaired electron and 62% of the atoms' spin on three Mn, it has 1 Si at 1.79 Å, 2 Mn at 1.93 Å and 2 Al at 1.95 Å, where Si had 5 Mn at 2.40 to 2.84 Å and 5 Al at 2.49 to 2.58 Å (of which 3 Mn are now 3.29 to 3.62 Å away and 3 Al are now 2.91 to 3.47 Å away), and lies 1.5 Å off the site. At a charge of −3, with two unpaired electrons and 69% of the atoms' spin on two Mn, it has 1 Si at 1.78 Å, 2 Mn at 1.95 Å and 2 Al at 1.97 Å, where Si had 5 Mn at 2.40 to 2.84 Å and 5 Al at 2.49 to 2.58 Å (of which 3 Mn are now 3.35 to 3.61 Å away and 3 Al are now 2.79 to 3.50 Å away), and lies 1.5 Å off the site.", "At a charge of +1 the defect can capture an electron from the conduction-band bottom, which frees 1.05 eV. The atoms then move, by 0.6 amu^½ Å in mass-weighted distance, and give 0.09 eV to phonons, so the emission peaks at 0.95 eV. Of that relaxation, 0.05 eV is the correction for the cell's size, mostly for the ions' polarisation beyond it. The motion and its forces are only those within the cell. They relax too little within the cell for the phonons' energy to be told from noise, but by a classical estimate the band is 0.16 eV wide at half its height at 300 K. As it came, that energy is 45 meV, for a Huang–Rhys factor of 2.1, which is only for information. The two states' parabolas cross 2.4 eV up, which is the classical barrier to capture without light. Any error in HSE06's gap passes into these energies. This capture is at the level (+1/0), 0.99 eV above the valence-band top and 1.05 eV below the conduction-band bottom. That isn't among the levels above, since the state at a charge of 0 misses being stable by 0.08 eV where it comes nearest. In that state, with one unpaired electron and 66% of the atoms' spin on one N and five Mn, it has 1 Al at 1.97 Å and 4 Mn at 2.08 to 2.11 Å, where Si had 5 Mn at 2.40 to 2.84 Å and 5 Al at 2.49 to 2.58 Å (of which 1 Mn is now 3.62 Å away and 4 Al are now 2.85 Å away), and lies 0.6 Å off the site. With so little relaxation the barrier can't be told from noise either. In our tests in GaN, this method's emission peaks were 0.15 to 0.9 eV too low.", "The charge −2 is stable by only 0.07 eV, which is within this method's error, so it may not be stable at all. Each charge's spin was chosen at a k-point that splits degenerate levels, and in PBEsol unless another came close there, so a higher one may be the true one. Only the nearest neighbours are listed, so longer bonds may be left out.", "The remaining notes are on the crystal's structure and ground state.", "The crystal lies 30 meV per atom above another structure of this formula, one from our own calculations in space group P4/nmm."]}, "run_times": {"this_property": ["Our DFT code, r²SCAN single point, 7 runs: from 5 s (3 atoms, 243 k-points) to 2.0 min (60 atoms, 1 k-point, spin-polarised) on 4 vCPUs, summing to 6.0 min.", "Our DFT code, HSE06 single point with band energies (3 atoms, 512 k-points, bands at 5 k-points): 7.5 min on 16 vCPUs (AMD EPYC).", "Our DFT code, r²SCAN single point with band energies (3 atoms, 512 k-points, bands at 4 k-points): 5 s on 4 vCPUs (AMD EPYC).", "Our DFT code, r²SCAN DFPT Γ-point phonons, permittivity and Born charges with their ground state (3 atoms, 800 k-points, further k-points of its own for the field's response): 6 s on 16 vCPUs (AMD EPYC).", "pydefect, finite-size charge corrections, 34 runs: 2 to 3 s each on 4 vCPUs, summing to 83 s.", "Its runs, timed or not, include those on the perfect crystal, and any on an element, but not those behind its hull of competing phases."]}}